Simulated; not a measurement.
{"formula": "Sc4Pd5Pt", "space_group": "C2/m", "property": "plasma frequency and Fermi velocity", "method": {"name": "r²SCAN", "program": "The DFT code and BoltzTraP2 26.3.1", "known_error": "In our tests on 28 metals, its plasma frequencies missed the measured ones by 13% in the median and were mostly too high, most of all in the magnets Fe and FeSn, at 1.7 and 2.6 times the measured."}, "notes": ["BoltzTraP2 interpolated the bands from 2684 irreducible k-points. The sums over the Fermi surface are at 300 K, without spin–orbit coupling. The plasma frequency is Drude's, unscreened. All electrons are taken to have one mean free path λ, which isn't calculated. Correlations that make electrons heavier are left out."], "structure": {"cell": {"a": 14.788, "b": 4.41, "c": 5.604, "beta": 111.67}, "sites": [["Sc", "4i", 0.1943, 0, 0.7787], ["Sc", "4i", 0.4148, 0, 0.6672], ["Pd", "2a", 0, 0, 0], ["Pd", "4i", 0.209, 0, 0.2979], ["Pd", "4i", 0.3879, 0, 0.1257], ["Pt", "2c", 0, 0, 0.5]], "relaxed_in": "r²SCAN", "starting_structure": "a calculated one from the Alexandria database"}, "values": {"plasma_frequency_eV": 3.8, "rms_fermi_velocity_1e5_m_per_s": 4.35, "resistivity_times_mean_free_path_1e-16_ohm_m2": 16.1, "lowest_plasma_frequency_eV": 3.29, "highest_plasma_frequency_eV": 4.08, "resistivity_times_mean_free_path_along_best_axis_1e-16_ohm_m2": 14.3, "resistivity_times_mean_free_path_along_worst_axis_1e-16_ohm_m2": 20.1}, "ground_state": {"method": "r²SCAN", "program": "dft", "energy_above_hull_meV_per_atom": 42, "magnetic_order": "none"}, "notes_on_the_results": {"notes": ["The plasma frequency is 4.08 eV at 5° from the normal to the ab plane, 3.98 along b and 3.29 at 5° from a, with a root mean square of 3.80. On their own k-mesh, these sums have 0.49 states per eV and atom at the Fermi level.", "The resistivity times λ is 14.3 × 10⁻¹⁶ Ω m² normal to the ab plane, 15.1 along b and 20.1 along a, with a harmonic mean of 16.1."]}, "run_times": {"this_property": ["r²SCAN single point with band energies, 9 runs (10 atoms, 240 k-points): from 15 s (bands at 137 k-points) to 38 s (bands at 895 k-points) on 16 vCPUs (Intel Xeon), summing to 3.8 min.", "BoltzTraP2, band interpolation and Boltzmann transport, 4 runs (10 atoms, 6 bands): from 4 s (137 irreducible k-points) to 41 s (2,684 irreducible k-points) on 4 vCPUs (Intel Xeon), summing to 56 s.", "Together these used 65 vCPU-minutes."]}}